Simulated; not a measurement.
{"formula": "PrCdSbO", "space_group": "P4/nmm", "property": "relaxed structure and formation energy", "method": {"name": "r²SCAN", "program": "our DFT code", "known_error": "On compounds of trivalent lanthanides with 4f in the core in our tests, it missed measured volumes by 1.5% and five formation enthalpies by 0.1 eV per atom on average. Its competing phases and elements may have used any of our builds. Put on one zero, their energies agreed within 0.13 meV per atom in nine of ten, but about one magnetic run in fifty ended in another state."}, "notes": ["A learned potential took the relaxation's first steps, and DFT finished it. No distortion of lower symmetry was looked for, except any that an order of spins or orbitals brings, so the crystal may be unstable against one.", "The values with spin–orbit coupling rest on a further run, with no atom moved. All the others leave it out.", "The hull is built from a list of measured and predicted phases of these elements, in the same method. Most of those were relaxed by a learned potential and then loosely by DFT, which in a few left the potential's cell as it was.", "Our list of phases has no other structure of this formula, so none was compared.", "Pr is calculated as trivalent, with its 4f electrons held in the core, so their moment and levels are left out. Its PAW file is pslibrary's, regenerated with an added f projector that was set by agreement with VASP.", "Holding 4f in the core leaves false steps in formation energy from one lanthanide to the next. In our tests against measurement, and relative to La₂O₃, the sesquioxides in plain r²SCAN are bound too weakly by 0.4 eV for each Pr, 0.25 for Nd and 0.1 for Sm, and too strongly by up to 0.1 for Tb to Er and 0.2 for Tm. Gd's and Lu's, with 4f in the valence, are 0.15 and 0.2 too weak on that scale. The steps are smaller in alloys. The energy above the hull mostly cancels these steps. A frozen 4f shell overstates the lanthanides' contraction. In our r²SCAN tests against measured cells, insulators' volumes were typically 2% too large with Pr or Nd and 1 to 2% too small with Dy to Tm, against 0.5% too large with Y, La or Lu. Pr's filled 4f level can really lie above the anions' bands, and narrow the gap greatly. Pr₂O₃'s measured optical gap is 3.9 eV (quoted by Boust et al., arXiv:2110.00400), while in our test HSE06 gave 5.3 with Pr's 4f shell frozen.", "With spin–orbit coupling a gap in r²SCAN is usually too narrow, so it needn't be nearer the real one than the gap without.", "Its values with spin–orbit coupling are our DFT code's without it, plus the changes that VASP finds in r²SCAN, since our DFT code can't add it with our PAW files that hold 4f electrons in the core."], "caution": "Some of these results are doubtful; see the notes after them.", "structure": {"origin_choice": 2, "cell": {"a": 4.316, "c": 9.813}, "sites": [["Pr", "2c", 0.25, 0.25, 0.3892], ["Cd", "2a", 0.75, 0.25, 0], ["Sb", "2c", 0.25, 0.25, 0.8014], ["O", "2b", 0.75, 0.25, 0.5]], "relaxed_in": "r²SCAN", "before_relaxation": {"source": "a calculated one from the Alexandria database", "space_group": "P4/nmm", "origin_choice": 2, "cell": {"a": 4.338, "c": 9.855}, "sites": [["Pr", "2c", 0.25, 0.25, 0.3901], ["Cd", "2a", 0.75, 0.25, 0], ["Sb", "2c", 0.25, 0.25, 0.7988], ["O", "2b", 0.75, 0.25, 0.5]]}}, "values": {"formation_energy_eV_per_atom": -1.799, "energy_above_hull_meV_per_atom": 0, "band_gap_eV": 0.93, "gap_is_direct": false, "least_direct_gap_eV": 1.41, "density_g_per_cm3": 7.1, "volume_Å3_per_atom": 22.85, "magnetic_order_without_4f_moments": "none", "formation_energy_with_spin_orbit_eV_per_atom": -1.794, "band_gap_with_spin_orbit_eV": 0.69, "least_direct_gap_with_spin_orbit_eV": 1.2, "dimensions_of_bonding": 3, "is_polar": false, "nearest_neighbours_Å": {"Pr–O": 2.42, "Cd–Sb": 2.91}, "neighbours": {"Pr": "4 O at 2.42 Å, 4 Sb at 3.58 Å and 4 Pr at 3.75 Å [1 more Sb at 4.05 Å]", "Cd": "4 Sb at 2.91 Å and 4 Cd at 3.05 Å", "Sb": "4 Cd at 2.91 Å and 4 Pr at 3.58 Å [1 more Pr at 4.05 Å]", "O": "4 Pr at 2.42 Å [OPr₄ tetrahedron, angles 102 to 127°]"}, "lowest_mixture_of_other_formulas": [{"formula": "Pr2SbO2", "space_group": "I4/mmm", "share_of_atoms": 0.625, "formation_energy_eV_per_atom": -2.804, "structure_is_by_analogy": true}, {"formula": "Cd3Sb2", "space_group": "P4_2/nmc", "share_of_atoms": 0.312, "formation_energy_eV_per_atom": -0.087, "structure_is_by_analogy": true}, {"formula": "Cd", "share_of_atoms": 0.062}], "energy_above_that_mixture_meV_per_atom": -19}, "notes_on_the_results": {"notes": ["Through its 4 O, Pr shares edges with 4 Pr, and corners with 4 Pr (Pr–O–Pr 127°). That count leaves out Cd and Sb.", "The formation energy is relative to double hcp Pr, hcp Cd, rhombohedral Sb and O₂ molecules.", "No moments survive from a start with parallel spins.", "The band gap is indirect, from Γ to M. The least direct gap lies at Γ.", "In VASP's r²SCAN, the gap with spin–orbit coupling is 0.68 eV, against 0.93 eV without it. Its band edges weren't searched for again with spin–orbit coupling, so its gap with that may be too wide.", "Without spin–orbit coupling, a narrow gap in r²SCAN of a compound of Sb, Te, Hg or Tl can be too wide as well as too narrow."]}, "run_times": {"relaxation_and_ground_state": ["The learned potential PET-OMat, first guess at the structure, which DFT may not use (8 atoms): 12 s on 4 vCPUs (AMD EPYC).", "Our DFT code, r²SCAN single point, 3 runs (8 atoms): from 12 s (196 k-points) to 16 s (256 k-points) on 4 vCPUs (Intel Xeon), summing to 42 s.", "Our DFT code, r²SCAN relaxation (8 atoms, 100 k-points, 6 steps): 19 s on 4 vCPUs (Intel Xeon).", "Our DFT code, r²SCAN single point with band energies, 5 runs (8 atoms, 128 k-points): from 12 s (bands at 6 k-points) to 24 s (bands at 86 k-points) on 4 vCPUs (Intel Xeon), summing to 77 s."]}}